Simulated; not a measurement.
{"formula": "Co3VSe2S2", "space_group": "Cmm2", "property": "band gap", "method": {"name": "HSE06, without phonons or spin–orbit coupling", "program": "dft", "known_error": "In our tests on 44 magnetic insulators of 3d metals, HSE06 missed the measured gap, mostly an edge of absorption, by 0.7 eV on average, and was usually too wide."}, "notes": ["Whether the gap is direct is judged in the zone of the magnetic cell, which is twice as large as the crystal's primitive cell and folds its bands.", "HSE06 can open a false gap in a magnetic chalcogenide, pnictide or intermetallic compound of V, Cr, Fe, Co or Ni that is really a metal, or make a real gap far too wide: in one of our tests three times the measured one.", "The remaining notes are on the crystal's structure and ground state.", "r²SCAN's large moments can open a gap in a chalcogenide or pnictide of Fe, Co or Ni that is really a metal, as FeSe is, though a real gap may also be over twice as wide.", "r²SCAN can choose the wrong magnetic order, or give one to a crystal that really has none.", "r²SCAN puts the magnetic metals Cr, Fe and Co too low in energy beside many of their compounds, so this crystal's energy above the hull may be too high."], "caution": "The crystal's structure or ground state is in some doubt; see the notes after the results.", "values": {"band_gap_eV": 1.75, "gap_type": "indirect", "least_direct_gap_eV": 1.78}, "structure": {"cell": {"a": 7.486, "b": 7.789, "c": 5.37}, "sites": [["Co", "2a", 0, 0, 0], ["Co", "4c", 0.25, 0.25, 0.4548], ["V", "2a", 0, 0, 0.5015], ["Se", "4e", 0, 0.253, 0.7416], ["S", "4d", 0.24, 0, 0.2521]], "relaxed_in": "r²SCAN", "starting_structure": "a calculated one from the Open Quantum Materials Database"}, "ground_state": {"method": "r²SCAN", "program": "dft", "energy_above_hull_meV_per_atom": 33, "band_gap_eV": 0.75, "magnetic_order": "antiferromagnetic"}, "notes_on_the_results": {"notes": ["The remaining notes are on the crystal's structure and ground state.", "In its magnetic order, a distortion strains the crystal by up to 0.9% and shifts atoms by up to 0.07 Å, which is averaged out in the structure that is given."]}, "run_times": {"this_property": ["HSE06 single point with band energies (16 atoms, 24 k-points, bands at 7 k-points, spin-polarised): 2.5 min on 16 vCPUs (AMD EPYC)."]}}